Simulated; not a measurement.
{"formula": "PdTe", "space_group": "P6_3/mmc", "property": "vacancy", "of": {"defect": "Pd vacancy", "charge": 0}, "method": {"name": "r²SCAN supercell, relaxed in a fixed cell", "program": "dft", "known_error": "In 25 pure metals the vacancy's energy was 0.3 eV from the measured one on average and up to 1.1 eV off; no alloy or metallic compound was checked, and of magnetic compounds only two oxides, whose O vacancies were 0.3 and 0.9 eV too high."}, "notes": ["It is in a supercell of 48 atoms that repeats every 10.1 Å.", "In the compound the chemical potential of Pd is at most its element's, and wherever it is lower, the vacancy costs less by as much.", "The values leave out spin–orbit coupling."], "caution": "The crystal's structure or ground state is in some doubt; see the notes after the results.", "structure": {"cell": {"a": 4.183, "c": 5.739}, "sites": [["Pd", "2a", 0, 0, 0], ["Te", "2c", "1/3", "2/3", 0.25]], "relaxed_in": "r²SCAN", "starting_structure": "a measured one from the Crystallography Open Database"}, "values": {"formation_energy_with_its_atom_put_in_its_element_eV": 0.42, "the_same_with_no_atom_moved_eV": 0.53, "element_as": "fcc Pd (space group Fm-3m, ferromagnetic in r²SCAN, unlike the real metal; the moments lower it by about 10 meV per atom)", "change_of_net_moment_muB": 0.0}, "ground_state": {"method": "r²SCAN", "program": "dft", "energy_above_hull_meV_per_atom": 23, "magnetic_order": "none"}, "notes_on_the_results": {"notes": ["Relaxing moves the nearest atoms: 6 Te by 0.03 Å outwards on average; 2 Pd by 0.09 Å inwards on average.", "A learned potential (PET-OMat) gave DFT its first guess, and found no other low minimum by pushing the atoms around this vacancy.", "The remaining notes are on the crystal's structure and ground state.", "Learned potentials relaxed some other structures of this formula and put them higher, and DFT didn't calculate them, so one may still be lower."]}, "run_times": {"this_property": ["The learned potential PET-OMat, relaxations of a supercell with a vacancy (47 atoms, 1 defect position): 23 s on 16 vCPUs (AMD EPYC).", "r²SCAN relaxation in a fixed cell, 2 runs (3×3×3 k-mesh, 4 steps): 23 s (47 atoms) and 33 s (48 atoms) on 16 vCPUs (AMD EPYC).", "r²SCAN single point, 4 runs (47 atoms): from 19 s (3×3×3 k-mesh) to 73 s (128 k-points) on 16 vCPUs (AMD EPYC), summing to 2.7 min.", "r²SCAN single point, 2 runs (4 atoms): 5 s (324 k-points) and 14 s (1,536 k-points) on 4 vCPUs.", "Together these used 66 vCPU-minutes.", "Its runs, timed or not, include those on the perfect crystal, but not any shared ones behind its element's energy."]}}